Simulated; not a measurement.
{"formula": "TiRhBi", "space_group": "F-43m", "property": "spin–orbit splittings at the band edges", "method": {"name": "r²SCAN with spin–orbit coupling", "program": "dft", "known_error": "In our tests on 11 semiconductors with no atom heavier than tellurium, r²SCAN's split-off energies were typically 5% under the measured ones (in Carrier and Wei, arXiv:cond-mat/0403409), while its gaps are usually too narrow, and its spin splittings have had only one test against measurement (Sakano et al., arXiv:1205.3005)."}, "notes": ["The bands, and so the gap, were made self-consistent with spin–orbit coupling, with no atom moved."], "caution": "The crystal's structure or ground state is in some doubt; see the notes after the results.", "values": {"r²SCAN_gap_without_the_coupling_eV": 0.91, "r²SCAN_gap_with_the_coupling_eV": 0.87, "valence_top_at": "Γ", "conduction_bottom_at": "X", "valence_split_off_energy_eV": 0.22, "valence_spin_splitting_meV": 0, "conduction_spin_splitting_meV": 0, "conduction_spin_splitting_coefficient_α_eV_Å": "under 0.05"}, "structure": {"cell": {"a": 6.231}, "sites": [["Ti", "4a", 0, 0, 0], ["Rh", "4c", 0.25, 0.25, 0.25], ["Bi", "4b", 0.5, 0.5, 0.5]], "relaxed_in": "r²SCAN", "starting_structure": "a calculated one from the Open Quantum Materials Database"}, "ground_state": {"method": "r²SCAN", "program": "dft", "energy_above_hull_meV_per_atom": 0, "magnetic_order": "none"}, "notes_on_the_results": {"notes": ["Without the coupling, the valence edge at Γ is a threefold level. With it, the edge there is fourfold, counting spins, and a twofold level lies 218 meV lower, which is the split-off energy.", "Without the coupling, the conduction edge isn't a threefold level that lies clear of the other bands, so it gets no split-off energy.", "Spins at the valence edge: the band's two branches lie within 1 meV of each other. At Γ the level is fourfold, or nearly, so no one linear coefficient describes it.", "Spins at the conduction edge: the band's two branches lie within 1 meV of each other. Near X they have no splitting that is linear in k, or one with a coefficient under 0.05 eV Å.", "The remaining notes are on the crystal's structure and ground state.", "Spin–orbit coupling narrows the gap in r²SCAN little, if at all. In our tests on such compounds of Pb, Bi or Po, that gap was typically 20 to 30% narrower than HSE06's, which may itself be too wide."]}, "run_times": {"this_property": ["r²SCAN+SOC single point with band energies (3 atoms, 6×6×6 k-mesh, with a search for the band edges over many further k-points): 9 s on 4 vCPUs (AMD EPYC)."]}}